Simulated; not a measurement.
{"formula": "SrAu2Zn", "space_group": "R-3m", "property": "Bader charges", "method": {"name": "r²SCAN, with Bader's analysis of the density", "program": "our DFT code", "known_error": "In our tests on over 100 crystals, our DFT code's and VASP's mean charges of an element differed by 0.01 e in the median, and by about 0.3 e at most, in perchlorates, where our DFT code's match a calculation with all the electrons."}, "notes": ["A Bader charge is not an oxidation state: in a salt it's usually smaller, and in an alloy it also counts how the atoms share the space.", "Our own script averages the atoms' charges, and gives any maximum of the density on a bond between two like atoms of a non-metal or metalloid to those atoms.", "Electrons between the atoms, as in an electride, count as an atom's unless the density has a maximum there.", "The values leave out spin–orbit coupling."], "values": {"mean_charges_e": {"Sr": 1.45, "Au": -0.92, "Zn": 0.38}, "mean_basin_volumes_Å3": {"Sr": 19.8, "Au": 28.7, "Zn": 16.4}}, "structure": {"cell": {"a": 4.519, "c": 15.886}, "sites": [["Sr", "3a", 0, 0, 0], ["Au", "6c", 0, 0, 0.2059], ["Zn", "3b", 0, 0, 0.5]], "relaxed_in": "r²SCAN", "starting_structure": "a calculated one from the Alexandria database"}, "ground_state": {"method": "r²SCAN", "program": "our DFT code", "energy_above_hull_meV_per_atom": 35, "magnetic_order": "none"}, "notes_on_the_results": {"notes": ["The remaining notes are on the crystal's structure and ground state.", "Another structure of this formula, one from Alexandria in space group Pnma, lies 9 meV per atom below the crystal."]}, "run_times": {"this_property": ["Our DFT code, r²SCAN single point with Bader charges (4 atoms, 2,560 k-points): 19 s on 4 vCPUs (AMD EPYC)."]}}